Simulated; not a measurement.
{"formula": "CsNa2PS4", "space_group": "I-42m", "property": "relaxed structure and formation energy", "method": {"name": "r²SCAN+rVV10", "program": "dft"}, "notes": ["A learned potential took the relaxation's first steps, and DFT finished it. No distortion of lower symmetry was looked for, except any that an order of spins or orbitals brings, so the crystal may be unstable against one.", "The hull is built from a list of measured and predicted phases of these elements, in the same method. Most of those were relaxed by a learned potential and then loosely by DFT, which in a few left the potential's cell as it was.", "The formation energy is relative to bcc Cs, bcc Na, black P (measured enthalpies usually start from red P or else from white P, which lies higher) and orthorhombic S₈.", "Our list of phases has no other structure of this formula, so none was compared.", "The gap in r²SCAN+rVV10 is typically 20 to 30% too narrow, by our tests."], "structure": {"cell": {"a": 7.064, "c": 8.55}, "sites": [["Cs", "2a", 0, 0, 0], ["Na", "4d", 0, 0.5, 0.25], ["P", "2b", 0, 0, 0.5], ["S", "8i", 0.1702, 0.1702, 0.3656]], "relaxed_in": "r²SCAN+rVV10", "before_relaxation": {"source": "a calculated one from the Alexandria database", "space_group": "I-42m", "cell": {"a": 7.134, "c": 8.803}, "sites": [["Cs", "2a", 0, 0, 0], ["Na", "4d", 0, 0.5, 0.25], ["P", "2b", 0, 0, 0.5], ["S", "8i", 0.1687, 0.1687, 0.3674]]}}, "values": {"formation_energy_eV_per_atom": -1.097, "energy_above_hull_meV_per_atom": 25, "cohesive_energy_eV_per_atom": 3.46, "band_gap_eV": 2.99, "gap_is_direct": true, "least_direct_gap_eV": 2.99, "density_g_per_cm3": 2.63, "volume_Å3_per_atom": 26.66, "magnetic_order": "none", "dimensions_of_bonding": 3, "is_polar": false, "nearest_neighbours_Å": {"P–S": 2.05, "Na–S": 2.8, "Cs–S": 3.49}, "neighbours": {"Cs": "8 S (4 at 3.49 and 4 at 3.56 Å) [distorted CsS₈ triangular dodecahedron]", "Na": "4 S at 2.80 Å [NaS₄, with angles of 97 and 139°]", "P": "4 S at 2.05 Å", "S": "1 P at 2.05 Å, 2 Na at 2.80 Å and 2 Cs at 3.49 and 3.56 Å"}, "lowest_mixture_of_other_formulas": [{"formula": "Na3PS4", "space_group": "P-42_1c", "share_of_atoms": 0.667, "formation_energy_eV_per_atom": -1.061, "structure_is_from": "the Materials Project"}, {"formula": "Cs3PS4", "space_group": "Pnma", "share_of_atoms": 0.333, "formation_energy_eV_per_atom": -1.246, "structure_is_from": "OQMD"}], "energy_above_that_mixture_meV_per_atom": 25}, "notes_on_the_results": {"notes": ["Through its 4 S, Na shares corners with 4 Na (Na–S–Na 126°) and 4 P. Through its 4 S, P shares corners with 8 Na. That count leaves out Cs.", "The relaxed crystal is itself among the listed phases, one from Alexandria.", "No moments survive from a start with parallel spins.", "The band gap is direct, at the zone-boundary point k = (0, 0, 1). Here k is in the reciprocal axes of the conventional cell."], "on_the_method": {"known_error": "On compounds with a large volume per atom in our tests, it missed measured formation enthalpies by 0.06 eV per atom and volumes by 1.7% on average. Its competing phases and elements may have used any of our builds. Put on one zero, their energies agreed within 0.13 meV per atom in nine of ten, but about one magnetic run in fifty ended in another state."}}, "run_times": {"relaxation_and_ground_state": ["The learned potential PET-MAD, first guess at the structure, which DFT may not use (8 atoms): 11 s on 4 vCPUs (AMD EPYC).", "r²SCAN+rVV10 single point, 2 runs (8 atoms): 8 s (192 k-points) and 10 s (75 k-points, spin-polarised) on 4 vCPUs (AMD EPYC).", "r²SCAN+rVV10 relaxation (8 atoms, 75 k-points, 5 steps): 10 s on 4 vCPUs (AMD EPYC).", "r²SCAN+rVV10 single point with band energies, 3 runs (8 atoms, 75 k-points): from 7 s (bands at 15 k-points) to 9 s (bands at 59 k-points) on 4 vCPUs (AMD EPYC), summing to 24 s.", "Together these used 4.2 vCPU-minutes."]}}